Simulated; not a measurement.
{"formula": "Nb2Co2AlSb", "space_group": "I-42d", "property": "piezoelectric response", "method": {"name": "r²SCAN, from the Berry phases and stresses of strained cells, the Born charges and the vibrations at Γ, at 0 K", "program": "dft", "known_error": "In our tests of r²SCAN on three crystals like wurtzite, d₃₃ was 2 to 20% from the measured one, and a soft crystal's coefficients, or those whose electrons' and atoms' parts largely cancel, can be much further off."}, "notes": ["The coefficients are the independent ones of one domain, in Voigt's notation, with x along a and y in the plane of a and b. e is for a held strain, and d for a free crystal. Both change sign in the inverted crystal.", "The values leave out spin–orbit coupling.", "The remaining notes are on the crystal's structure and ground state.", "r²SCAN puts the magnetic metals Cr, Fe and Co too low in energy beside many of their compounds, so one that has been made can seem unstable, most of all where that element is among its competing phases.", "In an intermetallic compound, boride, carbide or silicide of a transition metal, the gap in r²SCAN can be too wide as well as too narrow."], "structure": {"cell": {"a": 5.827, "c": 11.654}, "sites": [["Nb", "8c", 0, 0, 0.2434], ["Co", "8d", 0.2448, 0.25, 0.125], ["Al", "4a", 0, 0, 0], ["Sb", "4b", 0, 0, 0.5]], "relaxed_in": "r²SCAN", "starting_structure": "a calculated one from the Open Quantum Materials Database"}, "values": {"largest_longitudinal_e_C_per_m2": 1.11, "largest_longitudinal_d_pC_per_N": 6.5, "largest_shear_d_pC_per_N": 11.4, "size_of_hydrostatic_d_pC_per_N": 0.0, "largest_longitudinal_g_mV_m_per_N": 20.6, "largest_thickness_coupling_k2_percent": 1.4, "largest_shear_thickness_coupling_k2_percent": 3.5, "largest_clamped_film_e31f_C_per_m2": 1.17, "largest_harvesting_figure_GPa": 4.4, "e_C_per_m2": {"e14": 0.97, "e36": 0.94}, "d_pC_per_N": {"d14": 11.4, "d36": 11.0}, "elastic_constants_GPa": {"C11": 326, "C12": 99.0, "C13": 97.4, "C33": 318, "C44": 85.0, "C66": 86.2}}, "ground_state": {"method": "r²SCAN", "program": "dft", "energy_above_hull_meV_per_atom": 40, "magnetic_order": "none"}, "notes_on_the_results": {"notes": ["The longitudinal e is largest in size along (x, y, z) = (0.58, 0.58, 0.58), at +1.11 C/m². Of that, +0.63 comes from the electrons with the atoms held, and +0.48 from the atoms' shifts, to which the vibration at 259 cm⁻¹ (53% Co, 27% Nb and 21% Sb, by kinetic energy) gives +0.32.", "A plate's most nearly longitudinal thickness vibration has a coupling k² of up to 1.4%, with the plate's normal along (x, y, z) = (0.58, 0.58, 0.58). Along it, the static permittivity with the cell held is 34.4, and the stiffness against stretching is 287 GPa. A shear thickness vibration's k² is up to 3.5%, with the normal along the lattice's [110]. Its motion is along (x, y, z) = (0.00, 0.00, 1.00), with an e of 0.97 C/m² in size and a stiffness at zero field of 85.0 GPa. The static permittivity along that normal is 34.5.", "In a film that its substrate holds in the plane, the transverse coefficient e₃₁,f, which is the charge on its faces for a stretch in the plane, is up to 1.17 C/m² in size, with the film's normal along (x, y, z) = (0.41, 0.81, 0.41). With that normal, e₃₁,f is −1.17 C/m² for a stretch along (x, y, z) = (0.71, 0.00, −0.71), against −0.33 for one across that. Of the −1.17, −0.66 comes from the electrons with the atoms held, and −0.51 from the atoms' shifts, to which the vibration at 259 cm⁻¹ (53% Co, 27% Nb and 21% Sb, by kinetic energy) gives −0.46. The harvesting figure e₃₁,f²/ε is up to 4.4 GPa, with the normal along (x, y, z) = (0.41, 0.81, 0.41), where the film's relative permittivity is 35.1.", "In size, the largest longitudinal d is 6.5 pC/N, along (x, y, z) = (0.58, 0.58, 0.58). The largest voltage coefficient g of a plate with electrodes on its faces, which is d over the free crystal's permittivity, both along its normal, is 20.6 mV m/N, along (x, y, z) = (0.58, 0.58, 0.58). The largest shear coefficient of any cut is 11.4 pC/N in size, with the field along a, and the shear in the plane normal to the field. The crystal isn't polar, so an equal pressure on all sides gives no polarisation."]}, "run_times": {"this_property": ["r²SCAN DFPT Γ-point phonons, permittivity and Born charges with their ground state (12 atoms, 147 k-points, further k-points of its own for the field's response): 51 s on 16 vCPUs (AMD EPYC).", "r²SCAN single point with Berry-phase polarisation (12 atoms, 8×8×8 k-mesh): 17 s on 4 vCPUs (AMD EPYC).", "r²SCAN single point with Berry-phase polarisation, 4 runs (12 atoms, 8×8×8 k-mesh): 11 to 46 s each on 16 vCPUs, summing to 1.9 min.", "Together these used 46 vCPU-minutes."]}}